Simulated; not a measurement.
{"formula": "NbO2", "space_group": "P4_2/mnm", "property": "thermal expansion", "method": {"name": "harmonic phonons by finite displacements in r²SCAN", "program": "Our DFT code for the forces and phonopy 4.13 for the interpolation, with our own scripts for the force constants and sums", "known_error": "In our tests of r²SCAN, 11 of 136 crystals with a measured structure had an imaginary mode, and in 7 crystals whose lowest mode was at 20i to 73i cm⁻¹, VASP's lay within 9 cm⁻¹ of it."}, "notes": ["The electrons are smeared by 0.15 eV, which weakens any anomaly that comes from the Fermi surface.", "In a metal an imaginary mode can depend on the functional: in our test on a compound without moments, one of about 70i cm⁻¹ in r²SCAN was a real 75 in PBEsol.", "The k-points can move a metal's low modes far: in our tests a denser mesh raised one by half in one metal, and made a large imaginary one real in another.", "The remaining notes are on the crystal's structure and ground state.", "A real form can lie above another if it is made at high pressure or temperature. DFT can also misrank two forms, as r²SCAN puts rutile above anatase, and hcp Co above bcc."], "caution": "Some of these results are doubtful; see the notes after them.", "structure": {"cell": {"a": 4.94, "c": 2.895}, "sites": [["Nb", "2a", 0, 0, 0], ["O", "4f", 0.2873, 0.2873, 0]], "relaxed_in": "r²SCAN", "starting_structure": "a calculated one from the Materials Project"}, "values": {"mean_linear_expansion_at_300_K_1e-6_per_K": null}, "ground_state": {"method": "r²SCAN", "program": "our DFT code", "energy_above_hull_meV_per_atom": 51, "magnetic_order": "none"}, "notes_on_the_results": {"notes": ["No expansion was calculated, since the quasi-harmonic approximation needs every phonon to be real.", "The imaginary modes weren't calculated again with more k-points, although too few can make one where the bands are steep.", "There are imaginary modes at 2 of the 7 wavevectors that were calculated. The lowest calculated mode is 140i cm⁻¹ at R. It has 79% of its kinetic energy on Nb and 21% on O. Nb moves furthest. So the crystal, as calculated, would distort at 0 K, unless zero-point motion prevents it. Heat can make such a structure stable, which harmonic phonons can't show.", "The remaining notes are on the crystal's structure and ground state.", "The crystal lies 51 meV per atom above another structure of this formula, one from the Materials Project in space group I4_1/a."]}, "run_times": {"this_property": ["Our DFT code, r²SCAN single point (6 atoms, 1,536 k-points, spin-polarised): 25 s on 4 vCPUs (AMD EPYC).", "Our DFT code, r²SCAN single point, 22 runs (spin-polarised): from 29 s (6 atoms, 1,536 k-points) to 3.9 min (24 atoms, 384 k-points) on 16 vCPUs (AMD EPYC), summing to 35 min.", "phonopy, phonon spectrum and thermal properties from given force constants (6 atoms): 2 s on 4 vCPUs (AMD EPYC).", "phonopy, phonon density of states from given force constants (6 atoms): 1 s on 4 vCPUs (AMD EPYC).", "Together these used 9.3 vCPU-hours."]}}